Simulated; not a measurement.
{"material": "Cmc2₁ Si₂N₂O(100) on Fm-3m Al(111)", "what": "A dielectric film's permittivity, and the inverse capacitance of its ideal interface, calculated in r²SCAN+rVV10", "check_against_measurements": "The interface capacitance from this method failed its check against measurements, so it is only an ideal, abrupt interface's and shouldn't be taken for a real device's. On six measured capacitors it did worse than guessing, being about 60 m²/F too low for two of amorphous Al₂O₃, for which sapphire stood in, and from 7 too low to 9 too high for the others. The permittivities were far better than guessing, but also missed the bars that were set beforehand: the static one through a few crystals with soft modes, and the electronic one narrowly.", "cell": {"method": "Both lattices are from r²SCAN+rVV10 in VASP, and the electrode is strained to fit the film. This is the pair's smallest fit, whose faces needn't be those that would grow. The learned potential PET-MAD, with D3's dispersion, relaxed 32 placings and chose the endings and how the two lie. r²SCAN+rVV10 in our DFT code then relaxed the stack to 0.01 eV/Å, within any symmetry that it nearly had, and with the electrode's last 3 Å held where that potential left it. The DFT runs have no spin. It wasn't searched for unstable modes, and nothing tests whether the two would react.", "film": {"bulk_lattice_lengths_A": [8.874, 5.489, 4.849], "atoms": 50, "thickness_between_outer_atoms_A": 22.2, "plane_at_the_interface_before_relaxing": "1 O"}, "electrode": {"bulk_lattice_lengths_A": [3.978, 3.978, 3.978], "atoms": 20, "thickness_between_outer_atoms_A": 9.8, "plane_at_the_interface_before_relaxing": "4 Al", "strain_in_the_plane": "−0.5% and −2.4%"}, "shortest_distance_across": "1.90 Å, from the electrode's Al to the film's O"}, "definitions": "The permittivity is along the film's normal. For a film of thickness t, 1/C per area is t/(ε ε₀) plus this one interface's inverse capacitance, and a capacitor's other interface adds its own. t counts from where the film would begin if all its atoms had the density of its middle, and each Å by which that plane is moved into the film adds 11.29/ε m²/F. A negative value only means that the film acts thinner than t. The added oxide thickness is the same quantity in Å of SiO₂. The electrode's imperfect screening is included. A small part of that, the Fermi level's rise within its bands, was worked out from its levels outside the program. Here t counts from 1.01 Å above the electrode's highest atom. Our DFT code's own output counts t from the input's dielectric_boundary, midway between the two sides, and lacks that small part, so it prints another value.", "with_relaxed_ions": {"method": "r²SCAN+rVV10, on 6×5 k-points with 0.15 eV of Gaussian smearing. A charged sheet over the film draws in 3×10¹² electrons per cm², and the values come from a straight line through the potential's change in the film. The ions relax in its field, at 0 K, with the film free along its normal and in shear but clamped in its plane. Constant forces cancel those that the first relaxation left.", "program": "Our DFT code (PAW, 500 eV)", "known_error": "The permittivity was a median of 4% from measurements at room temperature, on 39 crystals, but four of the five measured above 30 came out 18 to 110% too high. The inverse capacitance failed its check, and in trials on about 40 stacks a thicker film, a tighter relaxation or an electrode's finer k-mesh moved it by up to 0.8 m²/F, but for one that then fell into another structure.", "errors_from_the_lines_bend_and_any_leak_alone": {"permittivity": 0.05, "inverse_capacitance_m2_per_F": 0.2}, "static_permittivity": 5.45, "inverse_interface_capacitance_m2_per_F": -1.1, "added_oxide_thickness_A": -0.4}, "with_frozen_ions": {"method": "r²SCAN+rVV10, on 6×5 k-points with 0.15 eV of Gaussian smearing. A charged sheet over the film draws in 3×10¹² electrons per cm², and the values come from a straight line through the potential's change in the film. The ions are frozen.", "program": "Our DFT code (PAW, 500 eV)", "known_error": "The permittivity was 5% too high on average, against 36 measured crystals. This inverse capacitance wasn't compared with measurements. A k-mesh twice as fine moved it by up to 0.3 m²/F on ten electrodes. VASP repeated it within 0.5 on five of the six stacks that had a value in both codes.", "errors_from_the_lines_bend_and_any_leak_alone": {"permittivity": 0.01, "inverse_capacitance_m2_per_F": 0.2}, "electronic_permittivity": 3.03, "inverse_interface_capacitance_m2_per_F": -2.2, "added_oxide_thickness_A": -0.7}, "bulk_crystal": {"method": "The dielectric response of the film's bulk crystal in r²SCAN+rVV10, along the film's normal, at 0 K and in a fixed cell", "program": "our DFT code", "known_error": "Against measurements, the electronic value was 5% too high on average (41 crystals). The static one was a median of 5% off (43), but up to 60% too high where a mode is soft, and over three times too high in rutile.", "pressure_at_this_lattice_GPa": -0.4, "static_permittivity": 5.38, "electronic_permittivity": 3.03}, "structure": {"about": "As relaxed above. The first 50 atoms are the film's.", "cell_in_the_plane_A": [[4.849, 0.0], [0.0, 5.489]], "symbols": "O Si Si N N N N Si Si O O Si Si N N N N Si Si O O Si Si N N N N Si Si O O Si Si N N N N Si Si O O Si Si N N N N Si Si O Al Al Al Al Al Al Al Al Al Al Al Al Al Al Al Al Al Al Al Al", "positions_A": "0.28 1.57 38.99; 0.00 1.89 37.54; 2.34 3.52 37.02; 3.16 2.09 36.96; 0.70 3.47 36.97; 0.69 0.76 36.33; 3.15 4.87 36.48; 2.36 0.87 36.06; -0.03 4.74 36.05; 0.16 4.30 34.50; 2.68 1.15 34.49; 4.78 4.66 32.93; 2.37 0.82 32.93; 3.11 4.80 32.55; 0.69 0.68 32.58; 0.69 3.43 31.98; 3.11 2.06 31.98; 2.36 3.57 31.62; 4.79 1.91 31.63; 0.20 1.55 30.06; 2.62 3.92 30.05; 4.79 1.90 28.50; 2.36 3.56 28.49; 3.11 2.04 28.14; 0.68 3.41 28.13; 0.68 0.67 27.55; 3.11 4.79 27.54; 2.36 0.81 27.19; 4.79 4.64 27.19; 0.21 4.29 25.63; 2.62 1.17 25.63; 4.79 4.64 24.06; 2.36 0.82 24.06; 3.11 4.79 23.71; 0.68 0.67 23.71; 0.68 3.42 23.11; 3.11 2.05 23.11; 2.36 3.56 22.76; 4.78 1.90 22.76; 0.20 1.54 21.20; 2.63 3.92 21.20; 4.79 1.89 19.63; 2.36 3.57 19.64; 3.12 2.06 19.27; 0.69 3.41 19.27; 0.68 0.66 18.68; 3.12 4.79 18.68; 2.36 0.81 18.37; -0.05 4.61 18.21; 2.60 1.14 16.75; 1.23 5.36 6.00; 2.84 5.37 8.34; 1.99 1.27 10.67; 1.18 5.37 13.00; 2.68 5.33 15.37; 1.23 2.62 6.00; 2.84 2.62 8.34; 2.00 4.01 10.67; 1.20 2.66 13.00; 2.69 2.63 15.51; 3.66 1.24 6.00; 0.42 1.25 8.34; 4.41 2.63 10.67; 3.54 1.27 13.00; 0.23 1.31 15.13; 3.66 3.99 6.00; 0.42 4.00 8.34; 4.41 5.38 10.67; 3.63 4.00 13.06; 0.26 4.03 15.76"}, "run_times": ["structure search with the learned potential PET-MAD and D3 (70 atoms): 155 s on 16 vCPUs (Intel Xeon).", "r²SCAN+rVV10 relaxation of the stack in our DFT code (70 atoms): 183 s on 16 vCPUs (Intel Xeon).", "r²SCAN+rVV10 gating of the stack with frozen ions in our DFT code (70 atoms): 316 s on 16 vCPUs (Intel Xeon).", "r²SCAN+rVV10 gating of the stack with relaxed ions in our DFT code (70 atoms): 971 s on 16 vCPUs (AMD EPYC).", "r²SCAN+rVV10 dielectric response of the bulk crystal in our DFT code (10 atoms): 39 s on 16 vCPUs (AMD EPYC)."]}